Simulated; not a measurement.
{"formula": "Ti3V2Si3", "space_group": "P6_3/mcm", "property": "orbital make-up of the electronic states", "method": {"name": "r²SCAN, with Löwdin's projections of the states", "program": "our DFT code", "known_error": "In our tests on 61 crystals, our DFT code and VASP agreed within 0.05 eV on a centre and 1 point on a share nine times in ten, but another choice of orbitals often changes a share by 10 to 60% of itself, and typically moves a centre by 0.1 eV, or by 0.3 for an early metal's d and 0.7 for a metal's p."}, "notes": ["Our DFT code projects the states on free atoms' orbitals, made orthogonal by Löwdin's method, and our own script averages over energy, so counts and shares are approximate.", "A shell's centre is the mean energy of the middle 80% of its filled states, over all its element's atoms, and its marks are the means around their 10% and 90% points. Its count includes its share of the bonds, so a formally empty shell has one too.", "Energies are from the Fermi level, and states are counted down to −17 eV. A shell may have gaps between its marks, so its centre is a mean and needn't be a level. Weight in a distant band can pull a mark far out, and the centre too.", "Densities of states are of both spins, and are converged to about 5%, except beside narrow peaks and in dips. Those at the Fermi level are averaged over about 0.1 eV, so beside a steep edge they take in its tail.", "The rest of the states lies in shells that aren't named, such as most elements' outer s, or in no orbital, as between the atoms. Most metals' empty p shells aren't projected on, so their neighbours' counts and shares take in part of that weight."], "caution": "The crystal's structure or ground state is in some doubt; see the notes after the results.", "values": {"filled_shells": {"Ti 3d": {"electrons_per_atom": 3.0, "centre_eV": -1.8, "lower_mark_eV": -4.9, "upper_mark_eV": -0.5}, "V 3d": {"electrons_per_atom": 4.1, "centre_eV": -1.95, "lower_mark_eV": -4.7, "upper_mark_eV": -0.5}, "Si 3p": {"electrons_per_atom": 3.1, "centre_eV": -3.43, "lower_mark_eV": -6.2, "upper_mark_eV": -1.6}}, "states_at_the_fermi_level_per_eV_per_atom": 0.44, "mean_states_per_eV_per_atom_in_ranges_from_the_fermi_level": {"−1.5 to 0 eV": 0.74, "−0.3 to 0 eV": 0.53, "0 to 0.3 eV": 0.54, "0 to 1.5 eV": 0.87}, "shares_at_the_fermi_level_percent": {"Ti 3d": 56, "V 3d": 34, "Si 3p": 4, "the rest": 7}, "states_at_the_fermi_level_per_eV_per_atom_of_its_element": {"Ti 3d": 0.66, "V 3d": 0.6, "Si 3p": 0.045}}, "structure": {"cell": {"a": 7.318, "c": 4.929}, "sites": [["Ti", "6g", 0.2461, 0, 0.25], ["V", "4d", "1/3", "2/3", 0], ["Si", "6g", 0.6016, 0, 0.25]], "relaxed_in": "r²SCAN", "starting_structure": "a calculated one from the Materials Project"}, "ground_state": {"method": "r²SCAN", "program": "our DFT code", "energy_above_hull_meV_per_atom": 0, "magnetic_order": "antiferromagnetic"}, "notes_on_the_results": {"notes": ["Within 1.5 eV of the Fermi level the density of states, per eV and atom and averaged over about 0.1 eV, is highest (1.29) at the lower end of that range. Within 1.5 eV of the Fermi level it is lowest (0.38) at −0.40 eV.", "The remaining notes are on the crystal's structure and ground state.", "Only some starts reach its moments, and DFT often gives such a metal moments that the real one lacks, so this one's may not be real."]}, "run_times": {"this_property": ["Our DFT code, r²SCAN single point with density of states (16 atoms, 252 k-points, 1,573-point k-mesh for the density of states, spin-polarised): 67 s on 16 vCPUs (AMD EPYC)."]}}